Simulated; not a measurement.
{"material": "amorphous Y₅₆Hf₂₇Al₁₂Ta₅ oxide", "family": "amorphous high-κ oxides", "design": {"base": "Y", "second": "Hf", "second_percent": 27, "third": "Al", "third_percent": 12, "fourth": "Ta", "fourth_percent": 5, "nitrogen": 0}, "nominal_atomic_percent": {"Al": 4.47, "Hf": 10.06, "O": 62.76, "Ta": 1.86, "Y": 20.86}, "method": "One cell of this glass, which learned potentials quenched from the melt and DFT then relaxed. One cell's values scatter about the glass's. Springs kept the hot anions from pairing. So fast a quench leaves more disorder than a real glass has, and the composition may really crystallise or unmix. VASP then calculated the cells in r²SCAN+rVV10 at one k-point, without spin. A cell counts as relaxed if no force is over 0.15 eV/Å. A learned potential proposes how the ions follow a strain or a field, and directions in which it slides are pinned. That can leave one cell's modulus a fifth too high. The moduli are Voigt's averages, an upper bound. Neighbours are counted within 1.32 times the cation's usual distance to its three nearest anions, and their means are over the cations. The mean bond length averages each kind of bond's median. The formation energy is from the elements' crystals and molecules, whose runs had their own cutoff and k-meshes, with no correction. The electrons' responses are plain r²SCAN's. The spectrum is of independent electrons on a finer mesh, with the empty bands raised by HSE06's shift. Tauc's line is fitted where α is 30,000 to 200,000 per cm, and no gap is given where it ends well below the cells' lowest transitions. The index is at 633 nm, from ε∞ in a finite field, with that spectrum's dispersion.", "check_against_measurements": {"summary": "Against measurements on dense films and bulk glasses of oxides and oxynitrides, this method's mean error, and its root-mean-square error in a change, were: density 1% low and 5% (45 cases); Young's modulus 18% low and 21% (29 cases); index 1% high and 3% (34 cases); dielectric constant κ 3% low and 37% (76 cases); Tauc gap 13% low and 23% (31 cases, and 1 with no value). Over amorphous materials of all sorts, they were 1% high and 2% for 50 bond lengths, and 1% high and 13% for 53 coordination numbers. No formation energy or thermal conductivity was compared.", "properties": {"density": {"bar": "met", "least_change_taken_as_resolved": "12%"}, "Young's modulus": {"bar": "missed, with an error in a change of 21% (23% among films), against a bar of 11% and 64% for predicting no change", "least_change_taken_as_resolved": "26%"}, "refractive index": {"bar": "missed, with an error in a change of 4.1% among films, against a bar of 3.5% and 19% for predicting no change", "least_change_taken_as_resolved": "7%"}, "dielectric constant κ": {"bar": "missed, with an error in a change of 37% (45% among films), against a bar of 15% and 90% for predicting no change", "least_change_taken_as_resolved": "57%"}, "Tauc gap": {"bar": "missed, with an error in a change of 23%, against a bar of 9% and 39% for predicting no change", "least_change_taken_as_resolved": "26%"}, "mean bond length": {"bar": "missed, with an error in a change of 2.7% among films, against a bar of 2% and 22% for predicting no change", "least_change_taken_as_resolved": "4%"}, "mean coordination number": {"bar": "missed, with an error in a change of 13% (15% among films), against a bar of 10% and 69% for predicting no change", "least_change_taken_as_resolved": "17%"}}}, "atoms_in_the_cell": {"Al": 5, "Hf": 11, "O": 65, "Ta": 1, "Y": 22}, "density_g_per_cm3": 6.083, "youngs_modulus_gpa": 126.1, "mean_coordination": 5.949, "mean_bond_length_angstrom": 2.184, "formation_energy_ev_per_atom": -3.715, "bulk_modulus_gpa": 116.989, "shear_modulus_gpa": 47.752, "failures": [], "structure_from_the_learned_potential": {"cubic_cell_side_angstrom": 11.295, "positions_angstrom": {"Al": [[3.805, 2.947, 10.223], [7.952, 6.279, 1.705], [5.222, 8.015, 9.454], [9.069, 10.538, 10.597], [9.138, 10.771, 7.224]], "Hf": [[7.19, 2.368, 6.755], [5.456, 5.879, 6.825], [5.368, 8.143, 3.451], [0.954, 0.235, 6.714], [2.885, 10.254, 3.284], [10.716, 5.606, 2.537], [9.036, 2.035, 9.341], [8.235, 10.54, 2.603], [10.339, 3.279, 5.325], [3.985, 2.336, 3.444], [6.654, 10.324, 8.632]], "O": [[9.557, 6.692, 0.957], [5.72, 2.227, 2.516], [4.288, 9.43, 2.076], [10.09, 10.344, 3.289], [7.457, 0.206, 10.152], [8.995, 1.25, 7.387], [3.476, 3.436, 8.494], [2.066, 10.107, 7.573], [4.593, 7.443, 7.88], [7.605, 10.038, 6.731], [10.465, 3.273, 9.763], [1.062, 5.163, 8.978], [5.609, 3.745, 6.389], [1.44, 10.506, 4.771], [2.515, 1.636, 7.069], [1.374, 5.475, 2.555], [8.372, 3.744, 5.451], [10.778, 9.888, 10.754], [8.707, 5.909, 9.386], [4.108, 6.838, 2.512], [4.879, 10.09, 7.324], [8.579, 4.874, 2.685], [0.206, 1.605, 5.377], [9.943, 2.432, 3.382], [8.01, 2.873, 11.017], [4.772, 6.996, 5.086], [4.209, 9.565, 4.657], [4.523, 1.296, 10.257], [2.081, 2.273, 10.529], [6.731, 5.87, 0.584], [10.645, 5.045, 4.492], [4.549, 1.651, 5.287], [3.388, 5.129, 6.599], [10.931, 4.394, 0.889], [7.379, 1.254, 5.01], [1.46, 9.491, 2.115], [0.326, 0.828, 8.57], [2.254, 10.227, 10.399], [3.547, 3.944, 2.342], [10.383, 7.478, 3.223], [7.765, 3.289, 8.41], [7.185, 7.156, 3.097], [4.972, 9.735, 9.873], [2.014, 7.465, 8.015], [8.957, 10.004, 8.838], [0.988, 7.621, 11.148], [7.318, 6.438, 6.481], [4.222, 7.154, 10.644], [10.703, 7.358, 8.629], [2.879, 3.514, 4.815], [5.328, 3.54, 11.053], [3.035, 4.599, 10.928], [8.59, 9.697, 0.87], [8.042, 1.086, 1.946], [6.711, 9.833, 3.657], [9.818, 0.877, 10.888], [5.478, 5.343, 8.732], [2.744, 0.901, 2.871], [6.897, 8.32, 9.094], [0.478, 1.683, 1.425], [0.038, 3.982, 6.859], [9.948, 7.333, 6.04], [10.622, 10.244, 6.495], [6.17, 0.929, 7.632], [1.639, 7.367, 5.221]], "Ta": [[3.723, 3.103, 6.507]], "Y": [[2.958, 8.638, 0.452], [3.165, 5.806, 9.015], [10.776, 8.618, 1.217], [6.258, 1.607, 0.272], [8.635, 7.564, 7.999], [0.78, 8.891, 9.17], [0.223, 0.759, 3.395], [0.748, 0.515, 10.829], [3.64, 11.18, 8.878], [8.581, 6.169, 4.777], [3.299, 8.538, 6.525], [2.884, 5.775, 4.128], [10.644, 5.759, 10.266], [11.166, 8.747, 4.81], [1.065, 3.033, 8.588], [5.875, 10.959, 5.56], [4.637, 5.389, 0.91], [0.481, 6.21, 6.999], [1.709, 3.662, 1.073], [7.66, 2.713, 3.49], [7.067, 4.695, 9.992], [9.744, 2.553, 1.065]]}}, "structure_relaxed_by_dft": {"cubic_cell_side_angstrom": 11.293, "positions_angstrom": {"Al": [[3.811, 2.943, 10.219], [7.946, 6.277, 1.705], [5.235, 8.018, 9.45], [9.067, 10.541, 10.595], [9.135, 10.78, 7.211]], "Hf": [[7.18, 2.38, 6.752], [5.455, 5.89, 6.814], [5.359, 8.146, 3.44], [0.958, 0.229, 6.712], [2.884, 10.254, 3.289], [10.708, 5.603, 2.536], [9.022, 2.029, 9.343], [8.224, 10.537, 2.588], [10.334, 3.262, 5.333], [3.978, 2.345, 3.459], [6.652, 10.339, 8.633]], "O": [[9.552, 6.685, 0.957], [5.715, 2.241, 2.526], [4.289, 9.454, 2.071], [10.081, 10.337, 3.264], [7.466, 0.232, 10.145], [8.998, 1.263, 7.369], [3.493, 3.427, 8.493], [2.062, 10.098, 7.584], [4.612, 7.454, 7.867], [7.604, 10.033, 6.726], [10.469, 3.254, 9.774], [1.068, 5.157, 8.981], [5.608, 3.762, 6.386], [1.451, 10.505, 4.788], [2.498, 1.642, 7.052], [1.372, 5.482, 2.541], [8.365, 3.743, 5.455], [10.772, 9.88, 10.755], [8.718, 5.896, 9.372], [4.069, 6.88, 2.476], [4.866, 10.1, 7.318], [8.576, 4.869, 2.681], [0.215, 1.603, 5.372], [9.941, 2.426, 3.385], [8.01, 2.876, 11.015], [4.776, 6.967, 5.061], [4.208, 9.544, 4.652], [4.531, 1.29, 10.264], [2.093, 2.261, 10.519], [6.728, 5.863, 0.583], [10.655, 5.019, 4.481], [4.557, 1.665, 5.296], [3.375, 5.131, 6.615], [10.938, 4.39, 0.887], [7.371, 1.255, 5.016], [1.445, 9.476, 2.145], [0.333, 0.814, 8.571], [2.263, 10.203, 10.421], [3.558, 3.971, 2.359], [10.349, 7.47, 3.238], [7.758, 3.286, 8.411], [7.171, 7.15, 3.092], [4.994, 9.743, 9.854], [2.025, 7.46, 8.023], [8.954, 10.032, 8.833], [0.973, 7.603, 11.167], [7.321, 6.438, 6.479], [4.222, 7.16, 10.635], [10.71, 7.355, 8.623], [2.866, 3.519, 4.812], [5.33, 3.543, 11.045], [3.038, 4.589, 10.926], [8.57, 9.695, 0.857], [8.04, 1.086, 1.938], [6.699, 9.833, 3.641], [9.821, 0.87, 10.889], [5.475, 5.354, 8.728], [2.741, 0.909, 2.883], [6.911, 8.322, 9.093], [0.483, 1.686, 1.426], [0.027, 3.983, 6.864], [9.961, 7.322, 6.04], [10.613, 10.251, 6.477], [6.167, 0.934, 7.637], [1.64, 7.367, 5.219]], "Ta": [[3.718, 3.112, 6.509]], "Y": [[2.946, 8.597, 0.489], [3.176, 5.801, 9.011], [10.757, 8.612, 1.228], [6.256, 1.614, 0.28], [8.639, 7.56, 7.992], [0.791, 8.878, 9.186], [0.224, 0.751, 3.391], [0.756, 0.504, 10.834], [3.631, 11.18, 8.887], [8.592, 6.17, 4.775], [3.295, 8.546, 6.531], [2.877, 5.782, 4.115], [10.65, 5.755, 10.262], [11.17, 8.74, 4.809], [1.06, 3.027, 8.588], [5.878, 10.949, 5.559], [4.637, 5.393, 0.904], [0.495, 6.203, 7.001], [1.713, 3.66, 1.081], [7.658, 2.712, 3.49], [7.066, 4.696, 9.985], [9.745, 2.557, 1.057]]}}, "run_times": ["melt and quench on the learned potential PET-MAD-S 1.6 (with VASP's single points, to correct its pressure), 6 runs (97 to 104 atoms): 6,621 to 14,357 s each on 4 vCPUs (AMD EPYC).", "r²SCAN+rVV10 relaxation in VASP, 6 runs (97 to 104 atoms): 235 to 713 s each on 16 vCPUs (AMD EPYC, Intel Xeon).", "r²SCAN response to a field in VASP, 4 runs (97 to 102 atoms): 1,579 to 2,230 s each on 16 vCPUs (AMD EPYC, Intel Xeon).", "r²SCAN+rVV10 force constants in VASP, 4 runs (97 to 102 atoms): 357 to 1,677 s each on 16 vCPUs (AMD EPYC, Intel Xeon).", "r²SCAN+rVV10 elastic constants in VASP, 6 runs (97 to 104 atoms): 895 to 1,489 s each on 16 vCPUs (AMD EPYC, Intel Xeon).", "HSE06 levels in VASP, 4 runs (97 to 102 atoms): 159 to 689 s each on 16 vCPUs (AMD EPYC, Intel Xeon).", "r²SCAN optical spectrum in VASP, 4 runs (97 to 102 atoms): 713 to 839 s each on 16 vCPUs (Intel Xeon)."]}